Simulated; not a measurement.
{"formula": "AgZn", "space_group": "Pm-3m", "property": "core-level shift in X-ray photoemission", "of": {"line": "Zn 2p", "reference": "zinc, in space group 194"}, "method": {"name": "r²SCAN without spin–orbit coupling, with a core electron lifted to the Fermi level on one atom in a supercell of 32 atoms, and the valence electrons relaxed (ΔSCF). Our own script subtracts the reference crystal's result", "program": "VASP 6.6.1", "known_error": "In our tests on 43 lines of metals it missed the measured shifts by 0.3 eV on average, and Pd's and Pt's in intermetallics were about 0.6 too high."}, "notes": ["A positive shift is a higher binding energy than the reference's. The initial-state part is from the level's depth in the ground state, and the screening part is positive where the hole is screened less well than in the reference. Satellites, vibrations and surfaces are left out.", "The level's depth is from the crystal's own cell, and the screening part from two runs of the supercell with the same settings, with the hole and without. There the hole's atom is a species of its own, and the others may have softer PAW files.", "The reference was calculated at its measured structure.", "The remaining notes are on the crystal's structure and ground state.", "A real form can lie above another if it is made at high pressure or temperature. DFT can also misrank two forms, as r²SCAN puts rutile above anatase, and hcp Co above bcc."], "structure": {"cell": {"a": 3.141}, "sites": [["Ag", "1a", 0, 0, 0], ["Zn", "1b", 0.5, 0.5, 0.5]], "relaxed_in": "r²SCAN", "starting_structure": "a measured one from the Crystallography Open Database"}, "values": {"binding_energy_from_the_fermi_level_eV": 1021.84, "binding_energy_shift_eV": 0.04, "initial_state_part_eV": -0.16, "screening_part_eV": 0.2, "counted_from": "the Fermi level", "reference_counted_from": "the Fermi level"}, "ground_state": {"method": "r²SCAN", "program": "our DFT code", "energy_above_hull_meV_per_atom": 17, "magnetic_order": "none"}, "notes_on_the_results": {"notes": ["The remaining notes are on the crystal's structure and ground state.", "Another structure of this formula, one from the Materials Project in space group Pm, lies 8 meV per atom below the crystal."]}, "run_times": {"this_property": ["VASP, r²SCAN ground state with its core levels, 2 runs (2 atoms): 24 s (6,912 k-points) and 24 s (8,750 k-points) on 16 vCPUs (AMD EPYC).", "VASP, r²SCAN ΔSCF core-level binding energy from a ground state and a core-hole run, 2 runs (4×4×4 k-mesh): 3.6 min (32 atoms) and 4.3 min (36 atoms) on 16 vCPUs (AMD EPYC).", "Together these used 2.3 vCPU-hours.", "Its runs, timed or not, include those on its reference."]}}